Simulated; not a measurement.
{"material": "amorphous Mo₆₂B₃₈", "nominal_atomic_percent": {"B": 38.0, "Mo": 62.0}, "how_its_cells_were_made": "The learned potential PET-MAD-S 1.6 cooled 6 melts of about 100 atoms (starting temperature 3500 to 3900 K) at 95 to 110 K/ps, with its pressure corrected to DFT's, to 45% of their starting temperature, and then to 300 K in a few ps. VASP, in r²SCAN at one k-point, without spin, then relaxed each glass's atoms and volume at 0 K. So fast a quench leaves more disorder than a real glass has, and the composition may really crystallise or unmix.", "cell": "Number 3 of 6. One cell's values scatter about the glass's.", "atoms_in_the_cell": {"B": 38, "Mo": 62}, "structure": {"method": "A learned potential's quench, relaxed in r²SCAN by VASP.", "cubic_cell_side_angstrom": 10.68, "positions_angstrom": {"B": [[3.93, 1.41, 10.43], [3.66, 5.9, 5.29], [5.56, 5.1, 0.48], [4.45, 8.32, 2.01], [0.31, 2.78, 2.3], [5.7, 1.27, 2.54], [10.2, 0.07, 7.61], [1.45, 8.67, 9.61], [3.44, 4.19, 1.02], [7.64, 8.05, 3.25], [5.86, 4.53, 2.08], [0.31, 5.81, 3.13], [8.44, 2.79, 4.86], [9.89, 6.19, 4.46], [0.47, 1.12, 6.53], [4.27, 7.02, 0.63], [0.68, 7.99, 6.11], [3.63, 5.04, 8.5], [2.02, 2.05, 7.0], [9.92, 5.41, 7.95], [5.68, 9.99, 5.22], [0.75, 3.55, 9.77], [6.8, 7.4, 6.53], [9.15, 7.86, 4.23], [2.8, 5.86, 7.11], [7.39, 2.41, 10.16], [5.47, 2.34, 7.61], [0.66, 10.23, 3.7], [9.28, 10.31, 0.52], [7.27, 2.26, 8.27], [4.19, 4.64, 10.15], [8.63, 10.04, 7.25], [3.11, 4.53, 4.36], [4.0, 9.74, 5.5], [1.13, 9.67, 2.17], [1.11, 6.49, 1.75], [0.16, 5.18, 9.4], [7.42, 5.1, 2.8]], "Mo": [[5.79, 0.75, 9.41], [10.17, 1.53, 4.17], [3.41, 7.44, 8.95], [2.08, 2.4, 0.52], [10.13, 9.82, 5.54], [6.67, 3.43, 6.03], [5.29, 8.98, 10.63], [7.21, 0.58, 1.09], [6.1, 9.58, 2.88], [7.65, 5.58, 7.68], [2.45, 8.28, 0.94], [4.07, 0.18, 1.48], [9.45, 1.97, 0.88], [7.73, 4.49, 0.65], [3.27, 6.51, 2.97], [6.7, 0.53, 6.9], [5.21, 7.73, 4.68], [1.79, 4.36, 2.58], [5.42, 4.92, 4.24], [10.45, 4.63, 0.83], [0.81, 0.02, 0.24], [1.33, 5.63, 5.22], [0.74, 7.94, 3.72], [9.08, 6.64, 2.25], [7.34, 8.58, 8.37], [2.14, 5.51, 10.53], [1.51, 2.92, 5.0], [2.07, 0.24, 5.3], [0.65, 1.56, 8.81], [7.49, 0.77, 4.3], [10.51, 8.23, 0.67], [6.03, 3.99, 8.98], [5.11, 6.09, 7.02], [9.94, 8.97, 9.0], [0.94, 6.92, 8.08], [1.86, 1.19, 2.76], [3.06, 9.38, 3.45], [6.03, 6.64, 9.75], [7.82, 8.64, 0.45], [9.47, 4.13, 3.34], [9.57, 4.38, 6.01], [5.25, 2.8, 0.67], [4.08, 3.06, 2.94], [8.6, 0.57, 9.25], [3.8, 3.79, 6.4], [9.33, 7.27, 6.67], [9.02, 1.77, 6.75], [2.82, 7.85, 5.87], [9.02, 6.47, 9.77], [7.63, 6.15, 4.78], [4.97, 8.96, 7.42], [3.1, 10.36, 9.5], [7.08, 2.92, 3.06], [9.17, 3.51, 9.0], [4.66, 1.09, 4.48], [3.42, 2.68, 8.82], [9.29, 9.69, 2.74], [3.95, 0.76, 7.09], [1.22, 4.17, 7.64], [7.63, 9.03, 5.38], [6.14, 6.79, 1.98], [1.57, 9.67, 7.53]]}}, "density": {"method": "The volume that VASP's r²SCAN gave after the learned potential's quench.", "known_error": "Against 31 measured amorphous metals it was 3% high on average, and its root-mean-square error in a change was 9%.", "g_per_cm3": 8.67}, "resistivity": {"method": "Calculated by the Kubo–Greenwood formula, in r²SCAN without spin, by our plane-wave PAW DFT code, at 500 eV on a shifted 3×3×3 mesh. The formula's delta function is broadened to a half-width of 0.1 eV at 1/e of its height. The conductivity is averaged over the axes. The structure is VASP's relaxed one, with no thermal motion, so the temperature enters only by the Fermi function. Spin–orbit coupling, localisation beyond the cell, and a real sample's impurities, voids and surfaces are left out.", "known_error": "It narrowly missed our bar on 93 measured amorphous metals with under 40% of Mn, Fe and Co. It was about 10% low on average, and the root-mean-square error of the logarithm was 26% (32% among films), against 53% for one constant. By a split made afterwards, the 71 that are based on transition metals give 21% against 28%, with 83% of clearly different pairs in the right order, where our bar is 85%. All ten that measure over 300 µΩ cm came out at 0.4 to 0.7 of that. Only one of the 93 held nitrogen, and none was a boride or phosphide of an early transition metal.", "cautions": ["Some of these results are doubtful; see the notes after them."], "at_300_k_microohm_cm": 150.0, "at_other_broadenings_microohm_cm": {"0.05 eV": 159.0, "0.2 eV": 147.0, "0.4 eV": 137.0}, "notes_on_the_results": {"cautions": ["In this cell, the program found no broadening at which the conductivity is level at 300 K.", "Among the checked alloys that were calculated at 100 to 200 µΩ cm, one constant did as well as this method (22%), so a small difference from another such alloy may not be real."]}}, "density_of_states": {"method": "Our sums over the same levels, in r²SCAN without spin, by our plane-wave PAW DFT code, each broadened by exp(−x²/s²) with s = 0.15 eV, and counting both spins.", "known_error": "It wasn't checked against measurements. A measured Sommerfeld coefficient is larger than the bare one, by the electrons' coupling to vibrations and spins.", "at_the_fermi_level_per_ev_and_atom": 0.5}, "run_times": ["r²SCAN ground state and Kubo–Greenwood sums in our DFT code (100 atoms): 135 s on 16 vCPUs (AMD EPYC)."]}